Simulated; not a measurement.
{"formula": "MnPd4", "space_group": "I4/m", "property": "surface energy and work function", "of": {"face": "(1 0 1)", "terminations": ["Mn, with Pd at 0.67 Å beneath it as cut", "Pd, with Pd at 0.65 Å, Pd at 1.33 Å and Pd at 1.98 Å beneath it as cut"]}, "method": {"name": "r²SCAN on a slab", "program": "dft", "known_error": "In our r²SCAN tests on four faces of Fe and Ni, work functions were 0.25 to 1.0 eV too low, and Fe's mean surface energy matched measurement; other magnets' are untested."}, "notes": ["The slab was started in the crystal's magnetic order, and no other was tried at the face.", "The surface stress is rough: in our test on one face of a metal, it went from 0.8 to 1.9 N/m with the mesh and the thickness.", "The moments are sizes, for each element's outermost atoms, however deep those lie. Each is within a sphere whose radius is about 0.4 of its atom's shortest bond, so a change in that bond at the face changes the value by that alone.", "The cut breaks 31.1 Pd–Pd (2.75 to 2.78 Å) and 26.7 Mn–Pd (2.75 to 2.76 Å) bonds per nm², for the two new faces together.", "The slab's two sides differ, so its energy and stress are their means, and any pair of numbers is in the order of the terminations.", "The slab is bare and stoichiometric. A learned potential (PET-OMat) chose its cut and starting positions, from which r²SCAN relaxed it, with its middle held. A reconstruction may have been missed, and no other thickness was tried.", "The remaining notes are on the crystal's structure and ground state.", "A non-collinear magnetic order, of which none was calculated, may be lower.", "r²SCAN can give a metal moments that are too large, or that the real one lacks, and can choose the wrong order."], "structure": {"cell": {"a": 6.155, "c": 3.932}, "sites": [["Mn", "2a", 0, 0, 0], ["Pd", "8h", 0.2009, 0.3987, 0]], "relaxed_in": "r²SCAN", "starting_structure": "a calculated one, made by putting other elements into a structure from the Materials Project or the Crystallography Open Database and relaxing it with the learned potential PET-OMat", "slab": {"atoms": 40, "thickness_A": 13.3, "surface_cell": {"a": 6.16, "b": 7.3, "gamma": 90.0}}}, "values": {"mean_surface_energy_J_per_m2": 1.83, "work_function_eV": [4.14, 4.78], "mean_tensile_surface_stress_averaged_over_directions_N_per_m": 1.3, "outer_atoms_move_out_from_slab_middle_A": [{"Mn": -0.22}, {"Pd": -0.18}], "moment_within_spheres_of_topmost_atoms_μB": [{"Mn": 4.27}, {"Mn": 4.12}], "their_moment_within_spheres_in_the_crystal_μB": [{"Mn": 4.21}, {"Mn": 4.21}]}, "ground_state": {"method": "r²SCAN", "program": "dft", "energy_above_hull_meV_per_atom": 9, "magnetic_order": "antiferromagnetic"}, "notes_on_the_results": {"notes": ["Another cut of this face gives 1.84 J/m²."]}, "run_times": {"this_property": ["The learned potential PET-OMat, first guess at the structure, which DFT may not use (10 atoms): 7 s on 4 vCPUs (Intel Xeon).", "The learned potential PET-OMat, screening and relaxations of candidate slabs, 3 runs (at most 96 atoms): from 42 s (1 face) to 85 s (15 faces) on 16 vCPUs, summing to 2.9 min.", "r²SCAN relaxation in a fixed cell (50 atoms, 20 k-points, spin-polarised, cell with vacuum, 4 steps): 3.5 min on 16 vCPUs (Intel Xeon).", "r²SCAN relaxation in a fixed cell (40 atoms, 30 k-points, spin-polarised, cell with vacuum, 4 steps): 8 s on one H100 GPU.", "r²SCAN single point, 3 runs (spin-polarised): from 35 s (10 atoms, 1,392 k-points) to 5.0 min (40 atoms, 72 k-points, cell with vacuum) on 16 vCPUs, summing to 9.4 min.", "r²SCAN single point (10 atoms, 1,440 k-points, spin-polarised): 5 s on one H100 GPU.", "r²SCAN relaxation in a fixed cell, 4 runs (spin-polarised, cell with vacuum, 4 steps): from 71 s to 2.4 min (both of those: 30 atoms, 50 k-points) on 16 vCPUs (AMD EPYC), summing to 7.2 min.", "r²SCAN single point, 5 runs (spin-polarised): from 30 s (10 atoms, 1,470 k-points) to 3.6 min (40 atoms, 72 k-points, cell with vacuum) on 16 vCPUs (AMD EPYC), summing to 12 min.", "Together these used 9.4 vCPU-hours and 13 s of an H100.", "These runs were for 6 cuts of its faces together."]}}